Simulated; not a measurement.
{"title": "First ligand exchange, on hydroxylated monoclinic HfO₂(001), with 7.6 bridging OH per nm²: SiH(NMe₂)₃ binds at O–H and loses NMe₂ as HNMe₂", "sort": "first ligand exchange", "process": "Steps of this sort occur in a precursor's half-cycle of atomic layer deposition. These molecules and this surface are one of many combinations that were calculated for comparison, and need not be a working process.", "equation": "O–H* + SiH(NMe₂)₃ → O–SiH(NMe₂)₂* + HNMe₂", "notation": "A star marks what is bound to the surface. NMe₂ is dimethylamido.", "surface": "hydroxylated monoclinic HfO₂(001), with 7.6 bridging OH per nm²", "molecules": ["SiH(NMe₂)₃, tris(dimethylamino)silane (3DMAS)", "HNMe₂, dimethylamine"], "series": [{"series": "on several surfaces: SiH(NMe₂)₃ binds at X–H and loses NMe₂ as HNMe₂", "what_changes": "the surface", "here": "hydroxylated monoclinic HfO₂(001), with 7.6 bridging OH per nm²"}, {"series": "on hydroxylated monoclinic HfO₂(001), with 7.6 bridging OH per nm²: a precursor of Si binds at O–H and loses NMe₂ as HNMe₂", "what_changes": "the rest of the precursor", "here": "SiH(NMe₂)₃"}, {"series": "on hydroxylated monoclinic HfO₂(001), with 7.6 bridging OH per nm²: SiH(NMe₂)₃ loses one NMe₂ after another, the first as it arrives from the gas", "what_changes": "the number of ligands already lost", "here": 0}], "method": {"slab": "The slab was cut from the bulk crystal, with 4 trilayers, of which the lowest is held. Water was split on it, at places that were sought with the learned potential PET-MAD and ranked in r²SCAN+rVV10. Its back has the same ending, which is held too. The cell has r²SCAN+rVV10's own lattice constants. For this record DFT relaxed all but the 36 held atoms of the slab's 120 (Hf₃₂H₁₆O₇₂), in a periodic cell of 10.18 by 10.37 Å at 90° (1.06 nm²) that is 30 Å high. Any DFT that went into making the slab beforehand, as for its lattice constants, was done in our DFT code, another plane-wave PAW code.", "dft": "Plane-wave PAW DFT in VASP 6.6.1, with a cutoff of 500 eV, the Γ point alone, Gaussian smearing of 0.01 eV and a dipole correction. Each gas is one molecule in a box, at the same cutoff. The PAW datasets are VASP's C_GW_new, H_GW, Hf_sv_GW, N_GW_new, O_GW_new and Si, whose projectors are applied in real space on slabs. Structures were converged on r²SCAN+rVV10's own forces, to 0.03 eV/Å unless a doubt says otherwise, by our optimiser, in which a learned potential only chooses the next point. Each energy is then a single point from a fresh start, with its total moment held at a whole number. Where a closed shell on a slab had orbitals that polarise easily, or a narrow gap, a start with opposed moments was tried too, and a triplet if that won, if the gap was narrow or, in r²SCAN+rVV10, if one atom had filled and empty levels close together. A molecule with a small gap was tried at other total moments. Other methods began from r²SCAN+rVV10's moments, and on a slab kept an open shell's total. The lowest state is given, and that search can miss a lower one. The values in HSE06-D3(BJ), rev-vdW-DF2 and RPBE are such single points on r²SCAN+rVV10's structures, and not those methods' own minima or saddles. RPBE has no dispersion term, so can put a state that dispersion binds, as it does a large adsorbed molecule, far too high. Short launches in RPBE start each run, seed its spins, and print the charges of r²SCAN+rVV10's orbitals, which they then hold still. Their energies and forces, of which VASP can warn, aren't used.", "search": "Paths were searched with the potential PET-MAD (PET-MAD-S 1.6, learned from r²SCAN without spin), with D3(BJ) added. From 18 choices of reacting atoms it relaxed 224 poses with the bonds half made, tried to climb from 33 of them to saddles, and drove the bonds from 20 other starts, and found 45 paths, repeats included. The choices were of these sorts: at an OH bonded to two Hf, with that group's own hydrogen; at an OH bonded to two Hf, with the proton of a neighbour, an OH bonded to two Hf; at an O atom bonded to two Hf, with the proton of a neighbour, an OH bonded to two Hf. A second learned potential made 191 further searches for saddles and relaxed 200 poses of the adsorbed gas. The path that is given began as the second potential's proposal. 5 of the lowest paths were then tried in DFT. The record gives one that runs downhill from the gas if there is one, and otherwise the lowest, preferring those without side reactions. Each saddle has a negative curvature in DFT, and was followed down on both sides. A lower path, or another reaction altogether, may exist. Any barrier between the gas and the path's start wasn't searched for in DFT.", "zero_point_terms": "They are harmonic, from the vibrations of 19 atoms at and around the reacting bonds, with all the others held. Each is for r²SCAN+rVV10's own states, and needn't suit a method whose value is between others. None is given for a value whose free molecule isn't wholly among those atoms. DFT's are from central differences of 0.03 Å, which soften the turning of an X–H, so that a free H₂'s or HF's reads up to about 200i cm⁻¹. "}, "known_errors": ["This sort of step missed our check against measurements. Against 4 measured apparent activation energies, of silanes with silica's OH and of water with Al–CH₃, with zero-point terms added, r²SCAN+rVV10 was off by 0.27 eV on average (31% of their mean size), and too low in 2. On the same structures the error was 0.26 eV (30%) in HSE06-D3(BJ), 0.28 eV (33%) in rev-vdW-DF2, 0.48 eV (56%) in RPBE. Of 5 differences over 0.3 eV between those cases, r²SCAN+rVV10 had the right sign in 3, and was off by 0.45 eV (55%) on average. One reference was measured in supercritical CO₂, and one is our slope through two measured rates. No barrier of a metal precursor, or on a nitride, was checked. As a rough test of energies, one molecule's ligand exchanges in r²SCAN+rVV10 released this share of a whole cycle's measured heat, which includes the film's condensation: 72% for Al₂O₃. These checks, and any counts of repeated searches, are from calculations in our DFT code, another code. On our DFT code's structures for 81 cases, VASP's barriers and energies differed from that code's by a mean 0.016 eV in r²SCAN+rVV10 (1.4% of their mean size), by 0.009 eV or less in HSE06-D3(BJ) and RPBE (under 1%), and by 0.031 eV in rev-vdW-DF2 (3%). In the 38 quickest of 64 cases that were repeated whole, r²SCAN+rVV10's values differed by a median 0.013 eV (1%). But three of those searches ended with another path or site, and had values up to fourfold, or 1.5 eV, apart.", "In 97 random steps of this kind, searched with one potential, a second search with twice the tries found a path more than 0.1 eV lower, or one with no barrier, in 16, where barriers averaged 0.9 eV. Three slower ones hadn't ended, and neither search can find a mechanism that wasn't among its routes.", "In our DFT code, a finer k-mesh moved barriers and reaction energies by under 0.01 eV on average (under 1%), and by 0.17 eV at most.", "Energies are electronic ones, extrapolated to no smearing, with no zero-point, thermal or entropy terms and no spin–orbit coupling. They hold for this slab and coverage, and the slab's size wasn't varied for this case."], "doubts": ["Some of these results are doubtful; see the notes after them."], "reacting_bonds": {"site_and_mechanism": "at an O atom bonded to two Hf, with the proton of a neighbour, an OH bonded to two Hf", "bonds_to_form": ["H117–N133", "Si121–O106"], "bonds_to_break": ["O114–H117"], "bonds_free_to_break_or_stay": ["Si121–N133"]}, "outcome": "One saddle was found on the path. The path's largest rise is from the path's start to the products apart.", "values": [{"quantity": "barrier", "definition": "The energy of the saddle less that of the path's start.", "eV": {"r²SCAN+rVV10": 0.21, "HSE06-D3(BJ)": 0.22, "rev-vdW-DF2": 0.23, "RPBE": 0.64}, "agreement": "The slab's 3 methods with dispersion span 0.02 eV, or 10% of r²SCAN+rVV10's value.", "zero_point_term_to_add_eV": {"r²SCAN+rVV10": -0.02}}, {"quantity": "saddle's energy from the gas", "definition": "The energy of the saddle less that of the reactants apart. It's negative where the saddle lies below the gas's level.", "eV": {"r²SCAN+rVV10": -0.93, "HSE06-D3(BJ)": -1.02, "rev-vdW-DF2": -0.75, "RPBE": 1.28}, "agreement": "The slab's 3 methods with dispersion agree on the sign, and span 0.27 eV, or 29% of r²SCAN+rVV10's value. RPBE, without dispersion, has the opposite sign to r²SCAN+rVV10."}, {"quantity": "reverse barrier", "definition": "The energy of the saddle less that of the path's end.", "eV": {"r²SCAN+rVV10": 0.19, "HSE06-D3(BJ)": 0.2, "rev-vdW-DF2": 0.15, "RPBE": -0.02}, "agreement": "The slab's 3 methods with dispersion span 0.05 eV, or 26% of r²SCAN+rVV10's value.", "zero_point_term_to_add_eV": {"r²SCAN+rVV10": -0.07}}, {"quantity": "largest rise", "definition": "Each method's own largest rise from one state to a later one, between the reactants and the products, among the states that it calculated. In r²SCAN+rVV10 it's from the path's start to the products apart.", "eV": {"r²SCAN+rVV10": 1.35, "HSE06-D3(BJ)": 1.27, "rev-vdW-DF2": 1.31, "RPBE": 1.29}, "agreement": "The slab's 3 methods with dispersion span 0.08 eV, or 6% of r²SCAN+rVV10's value.", "zero_point_term_to_add_eV": {"r²SCAN+rVV10": -0.01}}, {"quantity": "adsorption energy", "definition": "The energy of the path's start less that of the reactants apart. It's negative where the gas binds, before it reacts. Only places near the reacting sites were searched.", "eV": {"r²SCAN+rVV10": -1.14, "HSE06-D3(BJ)": -1.24, "rev-vdW-DF2": -0.98, "RPBE": 0.64}, "agreement": "The slab's 3 methods with dispersion agree on the sign, and span 0.26 eV, or 23% of r²SCAN+rVV10's value. RPBE, without dispersion, has the opposite sign to r²SCAN+rVV10."}, {"quantity": "reaction energy", "definition": "The energy of the products apart less that of the reactants apart. It's negative where the step releases energy. The surface after was relaxed from this path's end, and may not be in its lowest form.", "eV": {"r²SCAN+rVV10": 0.21, "HSE06-D3(BJ)": 0.03, "rev-vdW-DF2": 0.34, "RPBE": 1.29}, "agreement": "The slab's 3 methods with dispersion agree on the sign, and span 0.31 eV, or 148% of r²SCAN+rVV10's value. RPBE, without dispersion, has the same sign as r²SCAN+rVV10."}, {"quantity": "reaction energy to the lowest product found", "definition": "The same equation's energy, to the lowest product of a separate search over sites and conformers, which a learned potential proposed and DFT relaxed. No path to that product was calculated. This case's series take this value. Its route or site, before it relaxed: at an OH bonded to two Hf, with that group's own hydrogen. In it O113 is bonded to Si121, Hf97 and Hf93; Si121 is bonded to H122, O113, N133 and N142.", "eV": {"r²SCAN+rVV10": -1.42, "HSE06-D3(BJ)": -1.5, "rev-vdW-DF2": -1.21, "RPBE": -0.03}, "agreement": "The slab's 3 methods with dispersion agree on the sign, and span 0.29 eV, or 20% of r²SCAN+rVV10's value."}, {"quantity": "reaction energy before anything leaves", "definition": "The energy of the path's end less that of the reactants apart.", "eV": {"r²SCAN+rVV10": -1.12, "HSE06-D3(BJ)": -1.22, "rev-vdW-DF2": -0.9, "RPBE": 1.29}, "agreement": "The slab's 3 methods with dispersion agree on the sign, and span 0.32 eV, or 29% of r²SCAN+rVV10's value. RPBE, without dispersion, has the opposite sign to r²SCAN+rVV10."}, {"quantity": "desorption energy of what leaves", "definition": "The energy of the products apart less that of the path's end. It includes the surface's relaxation afterwards, and no barrier to it was searched for.", "eV": {"r²SCAN+rVV10": 1.33, "HSE06-D3(BJ)": 1.25, "rev-vdW-DF2": 1.23, "RPBE": -0.01}, "agreement": "The slab's 3 methods with dispersion agree on the sign, and span 0.10 eV, or 8% of r²SCAN+rVV10's value.", "zero_point_term_to_add_eV": {"r²SCAN+rVV10": -0.06}}], "notes": ["No rate is given, since the barrier or the vibrations that were calculated don't support one.", "HSE06-D3(BJ)'s exact exchange is on VASP's coarser grid (PRECFOCK = Fast). "], "states": {"about": "All of these are r²SCAN+rVV10's, unless a key names another method. An atom's number is its place in the cell, and a bonded neighbour is any atom within about 1.3 times the sum of the covalent radii, which at a saddle can be a mere contact. Energies count from the surface before the step, with any arriving gas far away. An imaginary wavenumber is from DFT's curvature along a direction that the optimiser's model gave, so its size is roughly a lower limit. Stiff vibrations are the harmonic ones above 1300 cm⁻¹, of the atoms around the reacting bonds alone. A slab's gap and edges are those of the whole thin slab at its k-points, surface states and underside included, so they aren't the material's own. Where a molecule has no bound empty level, its LUMO is a state of its box. The dipole is the whole cell's, and is positive where its positive end is on top. Bader's charges are from VASP's smooth valence density, in basins that critic2 found, and in tests lay up to 0.23 e from those of our DFT code (about 6% of Si's, and 10% of H's). ", "in_order": [{"state": "the surface before the step", "is": "a minimum", "lengths_Å": {"O114–H117": 0.96}, "stiff_vibrations_per_cm": [3817], "bonded_neighbours_Å": {"O106": "Hf99 1.96, Hf94 2.02", "O114": "H117 0.96, Hf98 2.13, Hf94 2.19", "H117": "O114 0.96"}, "bader_charges_e": {"O106": -1.24, "O114": -1.29, "H117": 0.63}, "gap_eV": {"r²SCAN+rVV10": 4.8, "HSE06-D3(BJ)": 5.94}, "band_edges_from_the_vacuum_eV": {"r²SCAN+rVV10": {"highest_filled": -7.11, "lowest_empty": -2.31}, "HSE06-D3(BJ)": {"highest_filled": -7.85, "lowest_empty": -1.92}}, "dipole_e_Å": -0.01}, {"state": "the arriving gas", "is": "a molecule of SiC₆H₁₉N₃", "lengths_Å": {"Si121–N133": 1.72}, "bonded_neighbours_Å": {"Si121": "H122 1.49, N124 1.71, N142 1.72, N133 1.72", "N133": "C134 1.45, C132 1.45, Si121 1.72"}, "bader_charges_e": {"Si121": 2.98, "N133": -1.56}, "homo_lumo_gap_eV": {"r²SCAN+rVV10": 4.68, "HSE06-D3(BJ)": 5.06}}, {"state": "the path's start", "is": "a minimum", "energy_eV": -1.14, "lengths_Å": {"H117–N133": 1.85, "Si121–O106": 3.02, "O114–H117": 0.99, "Si121–N133": 1.75}, "bonded_neighbours_Å": {"O106": "Hf99 1.98, Hf94 2.00", "O114": "H117 0.99, Hf98 2.11, Hf94 2.16", "H117": "O114 0.99", "Si121": "H122 1.50, N124 1.70, N142 1.71, N133 1.75", "N133": "C132 1.46, C134 1.47, Si121 1.75"}, "bader_charges_e": {"O106": -1.24, "O114": -1.36, "H117": 0.67, "Si121": 3.0, "N133": -1.51, "sum over the atoms from the gas": 0.1}, "gap_eV": {"r²SCAN+rVV10": 3.5, "HSE06-D3(BJ)": 4.53}, "dipole_e_Å": 0.46, "other_bonds_since_the_reactants": "Hf99–H122 formed"}, {"state": "the saddle", "is": "a saddle", "energy_eV": -0.93, "lengths_Å": {"H117–N133": 1.55, "Si121–O106": 2.21, "O114–H117": 1.04, "Si121–N133": 1.78}, "angles_deg": {"O114–H117–N133": 178, "Si121–N133–H117": 106, "N133–Si121–O106": 94}, "bonded_neighbours_Å": {"O106": "Hf99 2.02, Hf94 2.05, Si121 2.21", "O114": "H117 1.04, Hf98 2.08, Hf94 2.12", "H117": "O114 1.04", "Si121": "H122 1.54, N124 1.73, N142 1.74, N133 1.78, O106 2.21", "N133": "C132 1.47, C134 1.47, Si121 1.78"}, "bader_charges_e": {"O106": -1.31, "O114": -1.34, "H117": 0.65, "Si121": 3.0, "N133": -1.46}, "gap_eV": {"r²SCAN+rVV10": 3.1, "HSE06-D3(BJ)": 4.13}, "dipole_e_Å": 0.34, "other_bonds_since_the_reactants": "Hf99–H122 formed"}, {"state": "the path's end", "is": "a minimum", "energy_eV": -1.12, "lengths_Å": {"H117–N133": 1.09, "Si121–O106": 1.79, "O114–H117": 1.48, "Si121–N133": 1.9}, "bonded_neighbours_Å": {"O106": "Si121 1.79, Hf99 2.08, Hf94 2.13", "O114": "Hf98 2.01, Hf94 2.03", "H117": "N133 1.09", "Si121": "H122 1.59, N142 1.77, N124 1.77, N133 1.90, O106 1.79, Hf99 2.86", "N133": "H117 1.09, C132 1.48, C134 1.48, Si121 1.90"}, "bader_charges_e": {"O106": -1.43, "O114": -1.27, "H117": 0.57, "Si121": 3.07, "N133": -1.42}, "gap_eV": {"r²SCAN+rVV10": 3.18, "HSE06-D3(BJ)": 4.25}, "dipole_e_Å": 0.51, "other_bonds_since_the_reactants": "Hf99–H122 formed"}, {"state": "the surface after the step", "is": "a minimum", "lengths_Å": {"Si121–O106": 1.67}, "stiff_vibrations_per_cm": [1529, 1573], "bonded_neighbours_Å": {"O106": "Si121 1.67, Hf99 2.11, Hf94 2.12", "O114": "Hf98 1.98, Hf94 2.00", "Si121": "H122 1.65, O106 1.67, O115 1.82, N142 1.71, N124 1.79, Hf99 2.72"}, "bader_charges_e": {"O106": -1.46, "O114": -1.24, "Si121": 3.09}, "gap_eV": {"r²SCAN+rVV10": 3.85, "HSE06-D3(BJ)": 4.88}, "band_edges_from_the_vacuum_eV": {"r²SCAN+rVV10": {"highest_filled": -5.43, "lowest_empty": -1.58}, "HSE06-D3(BJ)": {"highest_filled": -6.08, "lowest_empty": -1.2}}, "dipole_e_Å": 0.42, "other_bonds_since_the_reactants": "Hf99–H122 and O115–Si121 formed"}, {"state": "the leaving gas", "is": "a molecule of C₂H₇N", "lengths_Å": {"H117–N133": 1.01}, "bonded_neighbours_Å": {"H117": "N133 1.01", "N133": "H117 1.01, C134 1.45, C132 1.45"}, "bader_charges_e": {"H117": 0.4, "N133": -1.14}, "homo_lumo_gap_eV": {"r²SCAN+rVV10": 5.13, "HSE06-D3(BJ)": 5.61}}]}, "structures": {"about": "Positions in Å of the reacting groups and the atoms that hold them, with the vacuum along +z. The slab is periodic in its plane, so two bonded atoms may be printed a cell apart. The minima and saddles are r²SCAN+rVV10's.", "the path's start": "Hf94 1.67 7.95 15.51; Hf98 3.74 10.57 15.77; Hf99 3.73 5.42 15.82; O106 2.24 6.41 16.65; O114 2.96 8.98 16.90; H117 3.29 8.56 17.74; Si121 3.73 6.22 19.27; H122 4.39 5.92 17.95; C123 1.62 4.58 19.93; N124 2.09 5.91 19.60; C125 0.99 6.80 19.27; H126 0.97 4.60 20.81; H127 2.46 3.91 20.14; H128 1.06 4.14 19.09; H129 1.34 7.75 18.87; H130 0.37 7.00 20.16; H131 0.34 6.34 18.51; C132 3.40 8.75 20.41; N133 3.99 7.95 19.34; C134 5.41 8.30 19.18; H135 2.39 8.42 20.64; H136 3.35 9.80 20.09; H137 4.00 8.70 21.33; H138 5.51 9.34 18.86; H139 5.88 7.67 18.42; H140 5.96 8.17 20.12; C141 4.39 5.10 21.71; N142 4.68 5.23 20.30; C143 5.95 4.65 19.91; H144 3.43 5.56 21.95; H145 5.16 5.58 22.33; H146 4.34 4.04 22.00; H147 5.97 3.57 20.13; H148 6.14 4.79 18.85; H149 6.78 5.11 20.46", "the saddle": "Hf94 1.67 7.97 15.51; Hf98 3.74 10.57 15.77; Hf99 3.75 5.42 15.82; O106 2.28 6.45 16.75; O114 2.92 9.00 16.86; H117 3.12 8.53 17.77; Si121 3.08 6.07 18.77; H122 4.24 5.82 17.80; C123 0.92 4.52 19.66; N124 1.42 5.80 19.18; C125 0.34 6.68 18.83; H126 0.39 4.63 20.61; H127 1.75 3.82 19.80; H128 0.23 4.09 18.93; H129 0.70 7.63 18.41; H130 -0.29 6.91 19.70; H131 -0.35 6.22 18.09; C132 2.78 8.49 20.17; N133 3.46 7.79 19.08; C134 4.91 8.02 19.19; H135 1.71 8.28 20.17; H136 2.92 9.58 20.05; H137 3.19 8.21 21.15; H138 5.12 9.09 19.11; H139 5.45 7.51 18.38; H140 5.31 7.65 20.14; C141 3.48 5.07 21.35; N142 3.87 5.07 19.95; C143 5.05 4.26 19.72; H144 2.60 5.69 21.50; H145 4.29 5.47 21.98; H146 3.26 4.06 21.71; H147 4.87 3.21 20.00; H148 5.34 4.29 18.67; H149 5.91 4.61 20.31", "the path's end": "Hf94 1.68 8.01 15.51; Hf98 3.70 10.55 15.78; Hf99 3.78 5.42 15.78; O106 2.31 6.46 16.82; O114 2.84 9.05 16.82; H117 3.17 8.31 18.05; Si121 2.86 5.96 18.44; H122 4.26 5.85 17.70; C123 0.80 4.39 19.65; N124 1.20 5.60 18.94; C125 0.06 6.45 18.70; H126 0.43 4.61 20.67; H127 1.63 3.70 19.72; H128 -0.02 3.90 19.11; H129 0.31 7.29 18.05; H130 -0.36 6.86 19.64; H131 -0.78 5.88 18.25; C132 2.42 8.41 19.94; N133 3.29 7.74 18.96; C134 4.71 7.88 19.37; H135 1.39 8.44 19.57; H136 2.76 9.44 20.08; H137 2.44 7.89 20.90; H138 4.96 8.94 19.41; H139 5.36 7.39 18.65; H140 4.86 7.43 20.35; C141 3.28 5.15 21.12; N142 3.66 5.05 19.73; C143 4.93 4.37 19.60; H144 2.34 5.69 21.24; H145 4.05 5.68 21.71; H146 3.16 4.16 21.59; H147 4.88 3.35 20.03; H148 5.23 4.27 18.56; H149 5.75 4.89 20.13"}, "notes_on_the_results": {"doubts": ["This path's product lies 1.6 eV above the lowest that was found in r²SCAN+rVV10, so the rise to it is this path's alone, and the step's may be far lower."]}, "run_times": ["search for the step's paths with the learned potential PET-MAD and D3(BJ) (149 atoms): 4,617 s on 16 vCPUs (Intel Xeon).", "first guesses at the step's saddles with the learned potential PET-MAD and D3(BJ) (149 atoms): 583 s on 16 vCPUs (Intel Xeon).", "searches for saddles and their ends with a learned potential, and not DFT, 3 runs (149 atoms): 30 to 337 s each on one shared H100.", "turning groups about their bonds, with no energies: 5 s on 4 vCPUs (AMD EPYC).", "relaxations with a learned potential, and not DFT, 2 runs (139 to 149 atoms): 43 to 77 s each on one shared H100.", "checks of the proposed structures with the learned potential PET-MAD and D3(BJ), 2 runs (149 atoms): 93 to 869 s each on 8 vCPUs (AMD EPYC).", "r²SCAN+rVV10 relaxation in VASP, with the learned potential PET-MAD choosing the steps, 10 runs (120 to 149 atoms): 666 to 3,260 s each on 32 vCPUs (AMD EPYC, Intel Xeon).", "r²SCAN+rVV10 single point in VASP, after a rough start in RPBE, 13 runs (120 to 149 atoms): 292 to 737 s each on 32 vCPUs (AMD EPYC, Intel Xeon).", "r²SCAN+rVV10 relaxation of a molecule in VASP, with the learned potential PET-MAD choosing the steps, 3 runs (10 to 29 atoms): 133 to 1,168 s each on 8 vCPUs (AMD EPYC, Intel Xeon).", "r²SCAN+rVV10 single point of a molecule in VASP, after a rough start in RPBE, 3 runs (10 to 29 atoms): 103 to 243 s each on 8 vCPUs (AMD EPYC, Intel Xeon).", "r²SCAN+rVV10 search for saddles and their ends in VASP, with the learned potential PET-MAD choosing the steps, 2 runs (149 atoms): 4,212 to 34,762 s each on 32 vCPUs (AMD EPYC).", "search for the lowest product with the learned potential PET-MAD and D3(BJ) (149 atoms): 934 s on 16 vCPUs (AMD EPYC).", "rev-vdW-DF2 single point in VASP, after a rough start in RPBE, 6 runs (120 to 149 atoms): 372 to 465 s each on 16 vCPUs (AMD EPYC).", "RPBE single point in VASP, after a rough start in RPBE, 6 runs (120 to 149 atoms): 267 to 553 s each on 16 vCPUs (AMD EPYC).", "HSE06-D3(BJ) single point in VASP, after a rough start in RPBE, 6 runs (120 to 149 atoms): 828 to 2,154 s each on 32 vCPUs (AMD EPYC, Intel Xeon).", "rev-vdW-DF2 single point of a molecule in VASP, after a rough start in RPBE, 2 runs (10 to 29 atoms): 59 to 4,608 s each on 8 vCPUs (AMD EPYC).", "RPBE single point of a molecule in VASP, after a rough start in RPBE, 2 runs (10 to 29 atoms): 37 to 1,524 s each on 8 vCPUs (AMD EPYC).", "HSE06-D3(BJ) single point of a molecule in VASP, after a rough start in RPBE, 2 runs (10 to 29 atoms): 42 to 166 s each on 8 vCPUs (AMD EPYC, Intel Xeon).", "r²SCAN+rVV10 force constants by finite differences in VASP, 5 runs (120 to 149 atoms): 6,029 to 11,657 s each on 32 vCPUs (AMD EPYC, Intel Xeon).", "r²SCAN+rVV10 force constants by finite differences in VASP, 2 runs (10 to 29 atoms): 1,768 to 5,513 s each on 8 vCPUs (AMD EPYC)."]}